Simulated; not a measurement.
{"formula": "Pb2HgO2I2", "space_group": "C2/m", "property": "refractive index and optical absorption", "method": {"name": "r²SCAN+rVV10 by independent particles, moved to HSE06's gap, without excitons, local fields, phonons or spin–orbit coupling", "program": "dft", "known_error": "In our tests on 54 crystals with direct gaps over 1.2 eV, it missed the refractive index measured below the gap by 3% on average, while Abbe numbers were about a quarter too high, and absorption near the edge was often only half the measured."}, "notes": ["The onsets share the error of HSE06's gap. In our tests on ten halides of Tl or Pb, HSE06 without spin–orbit coupling missed the measured gap by 0.3 eV on average, either way.", "In our tests on five halides of Tl or Pb, HSE06's gap with the coupling was 0.4 to 1.0 eV narrower than the measured one.", "Coordinates of k are in the reciprocal axes of the conventional cell.", "The remaining notes are on the crystal's structure and ground state.", "The gap in r²SCAN+rVV10 is typically 20 to 30% too narrow, by our tests.", "With spin–orbit coupling a gap in r²SCAN+rVV10 is usually too narrow, so it needn't be nearer the real one than the gap without."], "caution": "Some of these results are doubtful; see the notes after them.", "structure": {"cell": {"a": 12.11, "b": 4.097, "c": 8.621, "beta": 123.05}, "sites": [["Pb", "4i", 0.19, 0, 0.7847], ["Hg", "2a", 0, 0, 0], ["O", "4i", 0.1895, 0, 0.056], ["I", "4i", 0.4264, 0, 0.6574]], "relaxed_in": "r²SCAN+rVV10", "starting_structure": "a calculated one, made by putting other elements into a structure from the Materials Project or the Crystallography Open Database and relaxing it with the learned potential PET-OMat"}, "values": {"refractive_index_at_long_wavelengths": 2.49, "electronic_permittivity": 6.19, "refractive_index_at_589_nm": 2.65, "refractive_index_at_589_nm_by_polarisation": {"nearly perpendicular to the ab plane": 2.54, "along b": 2.62, "at 7° from a": 2.79}, "birefringence_at_long_wavelengths": 0.192, "birefringence_at_589_nm": 0.245, "abbe_number": 11, "onset_of_direct_absorption_at_1_per_μm_eV": 3.17, "onset_above_band_gap_eV": 0.52, "onset_of_direct_absorption_at_10_per_μm_eV": 3.65, "direct_absorption_at_589_nm_per_μm": 0, "efficiency_of_an_ideal_solar_cell_0.5_μm_thick_by_direct_absorption_percent": 3.1}, "ground_state": {"method": "r²SCAN+rVV10", "program": "dft", "energy_above_hull_meV_per_atom": 0, "magnetic_order": "none"}, "notes_on_the_results": {"notes": ["Every transition is moved up by 0.59 eV, which makes the least direct gap 2.86 eV, as in HSE06. The band gap in HSE06 is 2.64 eV, and without phonons nothing is absorbed between the two.", "The transition across r²SCAN+rVV10's least direct gap, at the zone-boundary point k = (0, 0, 0.5), is forbidden or nearly so: its Kane energy 2|p|²/m is under 0.01 eV. The first transition at that point whose mean Kane energy is 1 eV or more lies 0.83 eV higher.", "Direct absorption that is under 1 per μm, but can still matter in a thick piece, begins at the least direct gap of 2.86 eV.", "Some polarisation reaches 1 per μm at 3.15 eV, and at 3.24 eV all of them do, a spread of 0.08 eV. The first polarisation lies at 6° from a and the last at 60° from c, 69° apart.", "Up to 10 eV, the mean ε₂, smoothed by 0.1 eV, has peaks of 10 at 4.5 eV and 8.2 at 7.0 eV.", "Sunlight (AM1.5G) offers 4.6 mA/cm² above the band gap of 2.64 eV, of which a film 500 nm thick on a mirror, with no reflection at its front, absorbs 1.5 by direct transitions. With only the radiative loss of a perfect absorber with that gap, a film's efficiency would be 3.1%.", "Local fields would lower the index and the absorption most for light polarised perpendicular to its layers. In our tests on four layered semiconductors, that index less the one within the layers was 0.2 to 0.6 too high, so a large birefringence may be half the real one, and a small one many times too small or of the wrong sign. If p, d or f levels of Pb, Hg and I form a band edge, spin–orbit coupling mixes them, which can brighten a weak or forbidden transition, though not one that parity forbids, and can shrink the spread between polarisations.", "Spin–orbit coupling, which is left out, narrows the least direct gap by 0.27 eV, and may move the onsets by as much. The Abbe number would be lower, with the edge so near to blue light. A solar cell's efficiency could be far from this one."]}, "run_times": {"this_property": ["HSE06 single point with band energies (7 atoms, 72 k-points, bands at 5 k-points): 21 s on 16 vCPUs (AMD EPYC).", "r²SCAN+rVV10 single point with independent-particle optics (7 atoms, 108 k-points, 81 bands, k·p interpolation between the k-points): 78 s on 4 vCPUs (Intel Xeon).", "r²SCAN+rVV10 single point with independent-particle optics (7 atoms, 108 k-points, 1 k-point for the optics, 13 empty bands): 35 s on 4 vCPUs (Intel Xeon).", "Together these used 13 vCPU-minutes."]}}